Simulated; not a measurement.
{"formula": "HfSb", "space_group": "P2_13", "property": "plasma frequency and Fermi velocity", "method": {"name": "r²SCAN", "program": "The DFT code and BoltzTraP2 26.3.1", "known_error": "In our tests on 28 metals, its plasma frequencies missed the measured ones by 13% in the median and were mostly too high, most of all in the magnets Fe and FeSn, at 1.7 and 2.6 times the measured."}, "notes": ["BoltzTraP2 interpolated the bands from 195 irreducible k-points. The sums over the Fermi surface are at 300 K, without spin–orbit coupling. The plasma frequency is Drude's, unscreened. All electrons are taken to have one mean free path λ, which isn't calculated. Correlations that make electrons heavier are left out.", "The remaining notes are on the crystal's structure and ground state.", "A real form can lie above another if it is made at high pressure or temperature. DFT can also misrank two forms, as r²SCAN puts rutile above anatase, and hcp Co above bcc."], "structure": {"cell": {"a": 5.611}, "sites": [["Hf", "4a", 0.106, 0.106, 0.106], ["Sb", "4a", 0.4068, 0.4068, 0.4068]], "relaxed_in": "r²SCAN", "starting_structure": "a calculated one from the Materials Project"}, "values": {"plasma_frequency_eV": 4.12, "rms_fermi_velocity_1e5_m_per_s": 6.07, "resistivity_times_mean_free_path_1e-16_ohm_m2": 18.2}, "ground_state": {"method": "r²SCAN", "program": "dft", "energy_above_hull_meV_per_atom": 12, "magnetic_order": "none"}, "notes_on_the_results": {"notes": ["The remaining notes are on the crystal's structure and ground state.", "The crystal lies 12 meV per atom above another structure of this formula, one from the Materials Project in space group Cmcm."]}, "run_times": {"this_property": ["r²SCAN single point with band energies, 2 runs (8 atoms, 250 k-points): 35 s (bands at 35 k-points) and 57 s (bands at 88 k-points) on 4 vCPUs (AMD EPYC).", "r²SCAN single point with band energies, 3 runs (8 atoms, 250 k-points): from 23 s (bands at 195 k-points) to 43 s (bands at 320 k-points) on 16 vCPUs (AMD EPYC), summing to 1.7 min.", "BoltzTraP2, band interpolation and Boltzmann transport, 3 runs (8 atoms, 3 bands): from 4 s (195 irreducible k-points) to 5 s (88 irreducible k-points) on 4 vCPUs (Intel Xeon), summing to 14 s.", "Together these used 35 vCPU-minutes."]}}